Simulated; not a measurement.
{"formula": "Sc2HfCu", "space_group": "P4/mmm", "property": "orbital make-up of the electronic states", "method": {"name": "r²SCAN, with Löwdin's projections of the states", "program": "our DFT code", "known_error": "In our tests on 61 crystals, our DFT code and VASP agreed within 0.05 eV on a centre and 1 point on a share nine times in ten, but another choice of orbitals often changes a share by 10 to 60% of itself, and typically moves a centre by 0.1 eV, or by 0.3 for an early metal's d and 0.7 for a metal's p."}, "notes": ["Our DFT code projects the states on free atoms' orbitals, made orthogonal by Löwdin's method, and our own script averages over energy, so counts and shares are approximate.", "A shell's centre is the mean energy of the middle 80% of its filled states, over all its element's atoms, and its marks are the means around their 10% and 90% points. Its count includes its share of the bonds, so a formally empty shell has one too.", "Energies are from the Fermi level, and states are counted down to −12 eV, or −17 for Sc 3d and Hf 5d. A shell may have gaps between its marks, so its centre is a mean and needn't be a level. Weight in a distant band can pull a mark far out, and the centre too.", "Densities of states are of both spins, and are converged to about 5%, except beside narrow peaks and in dips. Those at the Fermi level are averaged over about 0.1 eV, so beside a steep edge they take in its tail.", "The rest of the states lies in shells that aren't named, such as most elements' outer s, or in no orbital, as between the atoms. Most metals' empty p shells aren't projected on, so their neighbours' counts and shares take in part of that weight.", "The d shell of Sc is wide enough to take in part of the neighbours' states, so its weight in the filled states and at the Fermi level can be too high.", "These states are calculated without spin–orbit coupling, which would split Hf 5d."], "structure": {"cell": {"a": 3.168, "c": 8.002}, "sites": [["Sc", "2g", 0, 0, 0.2874], ["Hf", "1c", 0.5, 0.5, 0], ["Cu", "1d", 0.5, 0.5, 0.5]], "relaxed_in": "r²SCAN", "starting_structure": "a calculated one from the Alexandria database"}, "values": {"filled_shells": {"Sc 3d": {"electrons_per_atom": 1.9, "centre_eV": -1.39, "lower_mark_eV": -3.6, "upper_mark_eV": -0.2}, "Hf 5d": {"electrons_per_atom": 3.2, "centre_eV": -1.02, "lower_mark_eV": -2.6, "upper_mark_eV": -0.2}, "Cu 3d": {"electrons_per_atom": 9.7, "centre_eV": -3.25, "lower_mark_eV": -3.6, "upper_mark_eV": -2.6}}, "states_at_the_fermi_level_per_eV_per_atom": 1.0, "mean_states_per_eV_per_atom_in_ranges_from_the_fermi_level": {"−1.5 to 0 eV": 0.97, "−0.3 to 0 eV": 1.11, "0 to 0.3 eV": 0.98, "0 to 1.5 eV": 1.01}, "shares_at_the_fermi_level_percent": {"Sc 3d": 44, "Hf 5d": 31, "Cu 3d": 2, "the rest": 23}, "states_at_the_fermi_level_per_eV_per_atom_of_its_element": {"Sc 3d": 0.88, "Hf 5d": 1.25, "Cu 3d": 0.066}}, "ground_state": {"method": "r²SCAN", "program": "our DFT code", "energy_above_hull_meV_per_atom": 75, "magnetic_order": "none"}, "notes_on_the_results": {"notes": ["Within 1.5 eV of the Fermi level the density of states, per eV and atom and averaged over about 0.1 eV, is highest (1.52) at −0.35 eV. It stays above half of that from −1.03 to +0.58 eV. Within 1.5 eV of the Fermi level it is lowest (0.62) at the lower end of that range."]}, "run_times": {"this_property": ["Our DFT code, r²SCAN single point with density of states (4 atoms, 605 k-points, 3,528-point k-mesh for the density of states): 43 s on 4 vCPUs (Intel Xeon)."]}}